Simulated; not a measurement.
{"material": "amorphous SiO₂/largely crystalline HfO₂ with an oxide layer of Ti, at 10.9×10¹⁴ cations/cm²", "family": "thinner and thicker dipole layers between amorphous silica and largely crystalline hafnia", "design": {"dopant": "Ti", "codopant": null, "share": 50, "cations": 12}, "added_cations_1e14_per_cm2": {"Ti": 10.88}, "method": "Learned potentials made this structure. NEP89 quenched the two films, and PET-MAD relaxed them, and then, with every mass set to 25 u, melted the middle of the stack at 5000 K, held it at 3200 K for 4.5 ps, cooled it to 1400 K in 9 ps and then to 100 K, and relaxed it. r²SCAN at 500 eV (PAW, Γ point, dipole correction) then relaxed it for up to 12 steps, towards 0.12 eV/Å. Atoms tagged 0 stayed where the potentials put them, and those tagged 2 moved as one body. The undoped stacks' and crystalline oxides' values were calculated beforehand in the DFT code, with the same PAW files. A threshold shift is the vacuum step of a blank, which is the same stack with a layer of HfO₂, less this stack's. The blank's layer has as many cations as this one. What HSE06 adds to the blank is taken from a blank with eight. No cell was tested for whether bonds still join the silica to the hafnia.", "check_against_measurements": "At this dose the method failed its check. With La, Al and Y, mean shifts from the blank were 0.37 V off, where predicting no shift gives 0.29, though the three came out in the measured order. From the stack with no layer, which wasn't the check's zero, they were 0.20 V off. The measured values were interpolated or scaled from other doses, and the other elements and quantities are unchecked at this one. Measured with Ti alone, in other stacks: about +0.25 V for 1 nm of its oxide (Maeng et al., Applied Physics Letters 96, 082905, 2010).", "limits": "There is no silicon channel, gate metal or fixed charge, and the layer was put at the interface by hand. The potentials have no explicit long-range electrostatics. PET-MAD's energies favour large dipoles more than r²SCAN's do, so it probably exaggerates differences between layers. The slab's free faces can set its gap. The melt's height is fixed by an assumed volume for each oxide, which the added thickness mostly repeats.", "note": "This is one small glass. Its step scatters from glass to glass by 0.6 to 1.2 V, depending on the layer, so only the mean of many is a prediction. A state's shares are as the DFT code divides it among the atoms, and another division would give other shares.", "zero_of_the_shifts": "The blank only adds HfO₂ to HfO₂, which should shift nothing, yet its vacuum step lies 0.41 ± 0.05 V from that of the stack with no layer, for an unknown cause. So the zero of these shifts is unsure by about that much, and those from the blank were mostly more negative than the measured ones. This layer's mean shift is negative from the blank and positive from the stack with no layer, so the calculation doesn't show which way it moves a threshold.", "threshold_shift_of_all_cells_V": {"mean": -0.198, "standard_error": 0.073, "cells": 126, "mean_from_the_stack_with_no_layer": 0.211}, "r2SCAN": {"vacuum_step_hafnia_less_silica_eV": -1.431, "slab_gap_eV": 3.032, "highest_filled_state_shares": {"O": 0.95, "Si": 0.0, "Hf": 0.05, "Ti": 0.0}, "lowest_empty_state_shares": {"O": 0.21, "Si": 0.0, "Hf": 0.02, "Ti": 0.77}, "threshold_shift_V": -0.027, "largest_force_left_eV_per_angstrom": 0.602, "dopants": {"Ti": {"effective_coordination_number": 4.39, "oxygen_bond_angstrom": 1.874, "share_of_its_oxygens_on_Si": 0.4, "share_of_its_oxygens_on_Hf": 0.51}}, "Si_O_Si_bridges": 40, "oxygens_on_one_Si": 17, "O_O_bonds": 0}, "structure_from_the_learned_potentials": {"cell_angstrom": [10.5, 10.5, 30.0], "elements": "O O O O O O O O O Si O O Si Si O Si Si Si O O O O O O O Si O O O O O Si O O O O O O O O O O Si Si Si O Si O O O Si O O O Si Si O O Si Si Si O Si O Si Si O O Si O Si Si O Hf O O O O O O O Hf Hf O O O Hf Hf O Hf O O O Hf Hf O Hf O O O Hf O O O O O O Hf O O O O Hf O O Hf O Hf Hf O O O O Hf O Hf O O O O O Hf O Hf Hf O Hf Hf O Hf O Hf O O O O Ti Ti Ti Ti O O Ti O Ti O O O O O O Ti O Ti Ti O O O O O O O O Ti O O Ti O O Ti", "tags": "100100010010101110101101110110001101111000110010000000101110111110110000222121121221112121122211111112121211212221111122122112111222221221222122111111111111111111111111111111111111", "positions_angstrom": [[4.296, 3.005, 9.155], [7.977, 2.748, 6.89], [0.426, 9.484, 7.472], [2.818, 9.451, 12.405], [2.584, 2.646, 5.762], [4.185, 0.449, 6.224], [9.515, 9.741, 5.286], [1.729, 5.514, 10.012], [2.039, 4.202, 7.789], [7.746, 1.691, 8.085], [0.735, 10.463, 11.004], [6.371, 1.012, 7.629], [3.12, 1.798, 9.234], [0.568, 9.525, 5.846], [7.541, 2.729, 12.251], [5.102, 4.46, 9.421], [1.898, 5.575, 11.627], [9.56, 9.828, 8.26], [5.986, 9.888, 10.664], [1.297, 8.131, 5.348], [8.586, 6.341, 10.03], [3.878, 0.467, 9.726], [8.597, 4.931, 5.648], [9.405, 9.022, 9.654], [7.63, 2.145, 9.655], [4.704, 4.453, 12.46], [0.085, 3.268, 6.26], [5.474, 0.195, 16.02], [7.831, 8.186, 11.702], [8.351, 9.051, 7.504], [9.152, 0.88, 8.09], [5.559, 10.349, 6.882], [6.49, 2.712, 14.818], [0.686, 4.977, 12.526], [2.138, 6.81, 7.524], [4.946, 2.883, 12.758], [1.997, 2.235, 10.32], [8.324, 0.354, 11.596], [3.145, 4.769, 12.267], [9.245, 4.48, 8.232], [2.243, 1.184, 7.915], [7.773, 6.522, 7.6], [9.008, 7.792, 10.67], [3.572, 8.144, 11.872], [9.147, 3.828, 6.724], [1.614, 5.299, 5.466], [0.41, 4.869, 14.127], [8.038, 7.598, 5.263], [1.598, 0.23, 5.513], [6.657, 4.666, 8.859], [1.607, 3.85, 6.27], [4.051, 5.562, 8.782], [10.165, 6.702, 6.628], [6.602, 9.758, 5.742], [8.366, 1.901, 11.104], [1.216, 6.734, 6.189], [6.279, 0.626, 13.268], [4.346, 0.815, 18.824], [4.76, 9.625, 9.655], [2.69, 1.112, 6.345], [6.518, 9.532, 15.501], [2.248, 7.156, 11.932], [0.863, 1.568, 11.285], [4.0, 8.33, 10.311], [6.348, 2.213, 13.256], [8.066, 5.465, 8.78], [5.345, 4.781, 11.008], [9.934, 2.309, 11.001], [8.619, 6.443, 6.227], [5.19, 9.317, 8.113], [2.451, 5.576, 8.537], [8.099, 9.102, 5.893], [5.607, 3.992, 22.92], [4.137, 7.493, 24.307], [2.841, 2.246, 24.682], [6.95, 4.074, 19.236], [5.284, 9.242, 24.733], [1.672, 2.413, 21.0], [1.714, 6.1, 17.18], [8.136, 3.994, 22.73], [0.31, 3.207, 17.406], [6.723, 5.742, 23.211], [1.472, 2.245, 23.207], [10.384, 1.174, 15.443], [7.231, 5.744, 21.122], [6.452, 8.796, 14.055], [1.474, 9.244, 23.205], [7.707, 6.965, 17.169], [0.035, 2.242, 24.734], [3.238, 0.413, 20.585], [10.018, 7.212, 19.922], [2.842, 9.247, 24.68], [2.84, 5.748, 24.681], [4.137, 0.492, 24.31], [0.523, 2.266, 19.279], [4.537, 4.139, 19.191], [3.108, 4.004, 20.662], [6.562, 5.562, 16.207], [4.488, 5.785, 21.073], [6.939, 2.143, 21.01], [8.161, 7.706, 20.557], [2.887, 7.494, 22.723], [3.262, 9.032, 17.374], [5.282, 5.742, 24.733], [8.995, 8.007, 15.903], [8.091, 5.745, 24.686], [4.238, 2.236, 20.9], [5.582, 2.376, 19.343], [0.357, 3.995, 22.921], [9.791, 0.403, 18.48], [0.358, 7.495, 22.92], [0.035, 9.244, 24.733], [9.388, 7.494, 24.313], [8.368, 2.657, 16.684], [1.955, 4.02, 18.932], [8.295, 3.829, 20.662], [1.803, 5.703, 20.973], [0.55, 9.186, 19.473], [4.136, 3.992, 24.311], [8.137, 0.494, 22.728], [7.008, 9.302, 21.017], [8.093, 2.246, 24.688], [8.138, 7.493, 22.728], [3.664, 0.402, 16.912], [9.976, 4.349, 19.792], [6.724, 2.244, 23.213], [4.266, 9.223, 20.652], [3.875, 4.509, 16.236], [5.614, 2.737, 17.17], [2.886, 0.494, 22.724], [5.609, 0.494, 22.921], [9.389, 0.492, 24.311], [0.358, 0.494, 22.917], [1.472, 5.746, 23.207], [3.316, 7.535, 20.662], [5.283, 2.243, 24.737], [6.725, 9.244, 23.21], [8.148, 0.426, 20.339], [5.611, 7.493, 22.919], [9.387, 3.993, 24.314], [8.092, 9.246, 24.685], [0.707, 5.794, 19.115], [2.884, 3.994, 22.726], [0.034, 5.744, 24.735], [7.859, 10.407, 15.941], [4.704, 7.502, 12.812], [0.985, 8.998, 12.074], [5.342, 7.095, 14.483], [2.23, 3.852, 16.857], [5.708, 5.565, 19.689], [10.364, 7.645, 11.528], [1.334, 3.89, 15.128], [6.98, 1.587, 16.736], [2.649, 0.311, 15.195], [9.279, 9.714, 17.116], [0.515, 6.391, 14.693], [9.504, 9.484, 20.722], [0.416, 9.518, 13.694], [9.631, 6.082, 17.448], [6.986, 6.855, 19.021], [0.434, 8.779, 17.297], [5.553, 4.138, 15.751], [2.734, 2.213, 17.068], [0.089, 7.13, 16.292], [3.287, 7.271, 17.394], [1.974, 7.59, 19.123], [3.966, 7.169, 15.54], [5.318, 5.174, 13.854], [7.102, 1.062, 18.57], [1.266, 1.738, 12.853], [1.674, 0.478, 19.229], [9.42, 2.032, 20.496], [8.357, 8.766, 18.32], [6.987, 9.754, 12.136], [1.765, 9.199, 21.105], [6.269, 8.172, 16.358], [9.952, 2.901, 15.821], [4.395, 6.788, 18.751], [9.502, 4.142, 14.488], [1.18, 0.578, 14.267]]}, "structure_after_r2SCAN": {"cell_angstrom": [10.5, 10.5, 30.0], "elements": "O O O O O O O O O Si O O Si Si O Si Si Si O O O O O O O Si O O O O O Si O O O O O O O O O O Si Si Si O Si O O O Si O O O Si Si O O Si Si Si O Si O Si Si O O Si O Si Si O Hf O O O O O O O Hf Hf O O O Hf Hf O Hf O O O Hf Hf O Hf O O O Hf O O O O O O Hf O O O O Hf O O Hf O Hf Hf O O O O Hf O Hf O O O O O Hf O Hf Hf O Hf Hf O Hf O Hf O O O O Ti Ti Ti Ti O O Ti O Ti O O O O O O Ti O Ti Ti O O O O O O O O Ti O O Ti O O Ti", "tags": "100100010010101110101101110110001101111000110010000000101110111110110000222121121221112121122211111112121211212221111122122112111222221221222122111111111111111111111111111111111111", "positions_angstrom": [[4.315, 3.004, 9.117], [7.977, 2.748, 6.89], [0.426, 9.484, 7.472], [2.896, 9.47, 12.342], [2.584, 2.646, 5.762], [4.185, 0.449, 6.224], [9.515, 9.741, 5.286], [1.7, 5.573, 9.968], [2.039, 4.202, 7.789], [7.746, 1.691, 8.085], [0.774, 10.53, 11.018], [6.371, 1.012, 7.629], [3.127, 1.822, 9.209], [0.568, 9.525, 5.846], [7.582, 2.803, 12.185], [5.102, 4.46, 9.396], [1.917, 5.612, 11.562], [9.56, 9.828, 8.26], [5.971, 9.955, 10.638], [1.297, 8.131, 5.348], [8.605, 6.36, 10.02], [3.86, 0.49, 9.727], [8.597, 4.931, 5.648], [9.418, 9.05, 9.654], [7.596, 2.171, 9.632], [4.67, 4.468, 12.405], [0.085, 3.268, 6.26], [5.456, 0.758, 15.806], [7.908, 8.231, 11.685], [8.351, 9.051, 7.504], [9.152, 0.88, 8.09], [5.559, 10.349, 6.882], [6.607, 3.093, 14.71], [0.614, 5.116, 12.358], [2.138, 6.81, 7.524], [4.981, 2.904, 12.728], [2.012, 2.299, 10.282], [8.342, 0.415, 11.566], [3.096, 4.693, 12.179], [9.245, 4.48, 8.232], [2.243, 1.184, 7.915], [7.773, 6.522, 7.6], [9.075, 7.801, 10.648], [3.636, 8.159, 11.785], [9.147, 3.828, 6.724], [1.614, 5.299, 5.466], [0.316, 5.164, 13.943], [8.038, 7.598, 5.263], [1.598, 0.23, 5.513], [6.657, 4.666, 8.859], [1.607, 3.85, 6.27], [4.051, 5.562, 8.782], [10.165, 6.702, 6.628], [6.602, 9.758, 5.742], [8.378, 1.95, 11.047], [1.216, 6.734, 6.189], [6.474, 0.769, 13.463], [4.454, 1.366, 18.573], [4.739, 9.654, 9.629], [2.69, 1.112, 6.345], [6.487, 10.173, 15.043], [2.344, 7.151, 11.926], [0.859, 1.648, 11.223], [3.976, 8.345, 10.21], [6.431, 2.383, 13.259], [8.066, 5.465, 8.78], [5.338, 4.795, 10.975], [9.934, 2.359, 10.871], [8.619, 6.443, 6.227], [5.19, 9.317, 8.113], [2.451, 5.576, 8.537], [8.099, 9.102, 5.893], [5.731, 4.566, 22.607], [4.262, 8.066, 23.994], [2.966, 2.819, 24.369], [7.05, 4.638, 18.938], [5.408, 9.816, 24.42], [1.779, 2.95, 20.696], [1.716, 6.622, 16.859], [8.261, 4.567, 22.417], [0.403, 3.674, 17.162], [6.848, 6.316, 22.898], [1.597, 2.819, 22.894], [10.396, 1.377, 15.43], [7.343, 6.311, 20.808], [6.499, 9.016, 13.819], [1.599, 9.818, 22.892], [7.693, 7.671, 16.861], [0.16, 2.816, 24.421], [3.328, 0.961, 20.282], [10.087, 7.76, 19.588], [2.967, 9.821, 24.367], [2.965, 6.322, 24.368], [4.262, 1.066, 23.997], [0.595, 2.783, 19.024], [4.639, 4.687, 18.936], [3.198, 4.563, 20.354], [6.567, 6.174, 15.835], [4.589, 6.361, 20.791], [7.053, 2.728, 20.728], [8.243, 8.273, 20.237], [3.012, 8.068, 22.41], [3.343, 9.51, 17.122], [5.406, 6.315, 24.42], [9.022, 8.631, 15.585], [8.216, 6.319, 24.373], [4.325, 2.796, 20.634], [5.683, 2.929, 19.114], [0.481, 4.568, 22.608], [9.866, 0.93, 18.28], [0.482, 8.068, 22.607], [0.16, 9.818, 24.42], [9.512, 8.067, 24.0], [8.481, 3.051, 16.568], [2.058, 4.572, 18.616], [8.399, 4.398, 20.354], [1.894, 6.266, 20.654], [0.622, 9.727, 19.159], [4.26, 4.565, 23.998], [8.262, 1.068, 22.415], [7.107, 9.87, 20.72], [8.218, 2.819, 24.374], [8.263, 8.066, 22.415], [3.692, 0.899, 16.733], [10.083, 4.878, 19.477], [6.849, 2.818, 22.9], [4.357, 9.768, 20.34], [3.967, 5.082, 16.113], [5.704, 3.284, 16.974], [3.011, 1.068, 22.411], [5.734, 1.068, 22.607], [9.514, 1.066, 23.998], [0.483, 1.068, 22.603], [1.597, 6.319, 22.894], [3.404, 8.088, 20.342], [5.408, 2.816, 24.424], [6.85, 9.817, 22.897], [8.272, 0.971, 20.057], [5.736, 8.066, 22.606], [9.512, 4.567, 24.001], [8.217, 9.82, 24.372], [0.775, 6.347, 18.801], [3.009, 4.568, 22.413], [0.159, 6.318, 24.422], [7.853, 10.937, 15.669], [4.882, 7.574, 12.583], [1.064, 9.06, 12.07], [5.424, 7.406, 14.355], [2.296, 4.369, 16.59], [5.803, 6.124, 19.407], [10.453, 7.702, 11.47], [1.355, 4.31, 14.905], [7.014, 2.052, 16.535], [2.69, 0.649, 15.001], [9.372, 10.31, 16.788], [0.311, 6.712, 14.412], [9.602, 10.001, 20.443], [0.514, 9.614, 13.693], [9.613, 6.682, 17.125], [7.024, 7.442, 18.718], [0.474, 9.321, 16.994], [5.609, 4.616, 15.57], [2.848, 2.737, 16.708], [0.066, 7.66, 15.95], [3.31, 7.763, 17.115], [2.038, 8.128, 18.811], [3.985, 7.646, 15.262], [5.25, 5.297, 13.731], [7.156, 1.56, 18.354], [1.174, 1.918, 12.796], [1.809, 1.017, 18.856], [9.515, 2.594, 20.239], [8.426, 9.349, 18.02], [7.027, 9.758, 12.046], [1.861, 9.775, 20.78], [6.278, 8.844, 16.07], [10.011, 3.193, 15.657], [4.442, 7.295, 18.455], [9.465, 4.337, 14.293], [1.161, 0.758, 14.201]]}, "run_times": ["melt and quench of 2 cells with the learned potential PET-MAD, 64 runs (180 atoms): 2,387 to 5,662 s each on 4 vCPUs (AMD EPYC, Intel Xeon).", "r²SCAN relaxation, 128 runs (180 atoms): 97 to 650 s each on 16 vCPUs (AMD EPYC, Intel Xeon).", "HSE06 single point, 4 runs (180 atoms): 464 to 600 s each on 16 vCPUs (AMD EPYC)."]}